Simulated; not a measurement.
{"formula": "CoPt2", "space_group": "Cmcm", "property": "plasma frequency and Fermi velocity", "method": {"name": "r²SCAN", "program": "The DFT code and BoltzTraP2 26.3.1", "known_error": "In our tests on 28 metals, its plasma frequencies missed the measured ones by 13% in the median and were mostly too high, most of all in the magnets Fe and FeSn, at 1.7 and 2.6 times the measured."}, "notes": ["BoltzTraP2 interpolated the bands from 375 irreducible k-points. The sums over the Fermi surface are at 300 K, without spin–orbit coupling. The plasma frequency is Drude's, unscreened. All electrons are taken to have one mean free path λ, which isn't calculated. Correlations that make electrons heavier are left out.", "These are the figures of the magnetic order that is given, and can change much with that order.", "The remaining notes are on the crystal's structure and ground state.", "r²SCAN puts the magnetic metals Cr, Fe and Co too low in energy beside many of their compounds, so one that has been made can seem unstable, most of all where that element is among its competing phases.", "A non-collinear magnetic order, of which none was calculated, may be lower.", "r²SCAN can give a metal moments that are too large, or that the real one lacks, and can choose the wrong order."], "caution": "The crystal's structure or ground state is in some doubt; see the notes after the results.", "structure": {"cell": {"a": 3.816, "b": 11.426, "c": 3.909}, "sites": [["Co", "4c", 0, 0.0809, 0.25], ["Pt", "4c", 0, 0.4207, 0.25], ["Pt", "4c", 0, 0.7446, 0.25]], "relaxed_in": "r²SCAN", "starting_structure": "a calculated one from the Alexandria database"}, "values": {"plasma_frequency_eV": 4.66, "rms_fermi_velocity_1e5_m_per_s": 4.0, "resistivity_times_mean_free_path_1e-16_ohm_m2": 10.5, "lowest_plasma_frequency_eV": 4.53, "highest_plasma_frequency_eV": 4.84, "resistivity_times_mean_free_path_along_best_axis_1e-16_ohm_m2": 9.41, "resistivity_times_mean_free_path_along_worst_axis_1e-16_ohm_m2": 11.4, "spin_polarisation_of_current_percent": 2}, "ground_state": {"method": "r²SCAN", "program": "dft", "energy_above_hull_meV_per_atom": 29, "magnetic_order": "ferromagnetic", "kind_of_order_is_decided_in_this_method": false}, "notes_on_the_results": {"notes": ["The plasma frequency is 4.84 eV along a, 4.59 along c and 4.53 along b, with a root mean square of 4.66.", "The resistivity times λ is 9.41 × 10⁻¹⁶ Ω m² along a, 11.0 along c and 11.4 along b, with a harmonic mean of 10.5.", "The mean plasma frequency is 3.32 eV for the majority spin and 3.26 eV for the minority spin, which add in squares. In these sums the two spins have 0.26 and 0.48 states per eV and atom, with root-mean-square velocities of 4.84 and 3.47 × 10⁵ m/s. With one relaxation time, the current's spin polarisation is 2%, in favour of the majority spin.", "The remaining notes are on the crystal's structure and ground state.", "The crystal lies 29 meV per atom above another structure of this formula, one from Alexandria in space group I4/mmm.", "The magnetic order is undecided, since the lowest states are too close to rank with confidence.", "Spin–orbit coupling takes the ground state's density of states at the Fermi level from 0.71 to 0.92 per eV per atom. So large a change may come from a sharp peak, and is then unreliable."]}, "run_times": {"this_property": ["r²SCAN single point with band energies, 3 runs (6 atoms, 1,080 k-points, spin-polarised): from 16 s (bands at 156 k-points) to 29 s (bands at 320 k-points) on 16 vCPUs (AMD EPYC), summing to 66 s.", "BoltzTraP2, band interpolation and Boltzmann transport, 2 runs (6 atoms): 34 s (12 bands, 156 irreducible k-points) and 45 s (13 bands, 375 irreducible k-points) on 4 vCPUs (Intel Xeon).", "Together these used 23 vCPU-minutes."]}}